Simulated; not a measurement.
{"formula": "LiDyZrS4", "space_group": "Imma", "property": "Bader charges", "method": {"name": "r²SCAN, with Bader's analysis of the density", "program": "our DFT code", "known_error": "In our tests on ten compounds of lanthanides with 4f in the core, our DFT code's charge on the lanthanide was 0.03 to 0.08 e higher than VASP's, and no other element's differed by more."}, "notes": ["A Bader charge is not an oxidation state: in a salt it's usually smaller, and in an alloy it also counts how the atoms share the space.", "Our own script averages the atoms' charges, and gives any maximum of the density on a bond between two like atoms of a non-metal or metalloid to those atoms.", "The remaining notes are on the crystal's structure and ground state.", "Dy is calculated as trivalent, with its 4f electrons held in the core, so their moment and levels are left out. Its PAW file is pslibrary's, regenerated with an added f projector that was set by agreement with VASP.", "The gap in r²SCAN is typically 20 to 30% too narrow, by our tests."], "values": {"mean_charges_e": {"Li": 0.9, "Dy": 1.96, "Zr": 2.24, "S": -1.28}, "mean_basin_volumes_Å3": {"Li": 4.0, "Dy": 15.4, "Zr": 12.5, "S": 32.5}}, "structure": {"cell": {"a": 7.561, "b": 7.858, "c": 10.942}, "sites": [["Li", "4e", 0, 0.25, 0.6213], ["Dy", "4a", 0, 0, 0], ["Zr", "4c", 0.25, 0.25, 0.25], ["S", "8h", 0, 0.0232, 0.2496], ["S", "8i", 0.2459, 0.25, 0.016]], "relaxed_in": "r²SCAN", "starting_structure": "a calculated one from the Alexandria database"}, "ground_state": {"method": "r²SCAN", "program": "our DFT code", "energy_above_hull_meV_per_atom": 4, "magnetic_order_without_4f_moments": "none"}, "run_times": {"this_property": ["Our DFT code, r²SCAN single point with Bader charges (14 atoms, 5×5×5 k-mesh): 28 s on 4 vCPUs (Intel Xeon)."]}}